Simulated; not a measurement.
{"formula": "Ca3Mg7Sn4", "space_group": "C2/m", "property": "Mössbauer parameters", "of": {"nucleus": "119Sn"}, "method": {"name": "r²SCAN", "program": "dft", "known_error": "In our tests its isomer shifts missed 27 measured ones by 0.12 mm/s on average, and its splittings were typically a quarter off, and too large for tin(II)."}, "notes": ["The parameters are for atoms at rest. Velocities are for the γ ray of 23.87 keV. The splitting has the sign of eQVzz, for the excited level's tabulated quadrupole moment Q of −132 mb (Stone, IAEA, INDC(NDS)-0833, 2021). A site's number counts its element's sites in the structure's order.", "The isomer shift is against CaSnO₃ or SnO₂, from the density at the nucleus by a straight line that is fitted to the measured shifts of 27 sites. How well it ranks similar crystals hasn't been tested.", "Spin–orbit coupling is left out, which can move the gradients at and beside Sn. In our tests it moved some heavy elements' by next to nothing, and Bi's in Bi₂Se₃ by over half."], "values": {"sites": {"Sn1": {"isomer_shift_mm_per_s": 1.87, "quadrupole_splitting_mm_per_s": -0.81, "Vzz_1e21_V_per_m2": 9.72, "asymmetry": 0.2, "Vzz_axis": "at 57° to its shortest bond (to Mg)"}, "Sn2": {"isomer_shift_mm_per_s": 1.82, "quadrupole_splitting_mm_per_s": -0.58, "Vzz_1e21_V_per_m2": 6.63, "asymmetry": 0.59, "Vzz_axis": "at 59° to its shortest bond (to Mg)"}}, "mean_isomer_shift_mm_per_s": 1.84}, "structure": {"cell": {"a": 17.497, "b": 4.621, "c": 10.842, "beta": 124.5}, "sites": [["Ca", "2a", 0, 0, 0], ["Ca", "4i", 0.3042, 0, 0.2972], ["Mg", "2c", 0, 0, 0.5], ["Mg", "4i", 0.163, 0, 0.4329], ["Mg", "4i", 0.3195, 0, 0.9801], ["Mg", "4i", 0.4889, 0, 0.6899], ["Sn", "4i", 0.1171, 0, 0.8314], ["Sn", "4i", 0.344, 0, 0.7392]], "relaxed_in": "r²SCAN", "starting_structure": "a calculated one from the Alexandria database"}, "ground_state": {"method": "r²SCAN", "program": "dft", "energy_above_hull_meV_per_atom": 52, "magnetic_order": "none"}, "notes_on_the_results": {"notes": ["By Löwdin's projections, Sn1's valence shell holds 1.64 s and 4.22 p electrons, of which the p orbital along the axis of Vzz holds 1.35 electrons, and the two across it 1.43 each on average; Sn2's valence shell holds 1.61 s and 4.17 p electrons, of which the p orbital along the axis of Vzz holds 1.36 electrons, and the two across it 1.40 each on average. These counts move charge from anions to cations, so they compare only between sites with like neighbours, and to about 0.03 electron. In our tests an imbalance of under 0.2 electron followed the gradient poorly. In a few test crystals an s electron was worth about +3.6 mm/s of shift, and a p electron −0.4."]}, "run_times": {"this_property": ["r²SCAN single point with electric field gradients, 2 runs (14 atoms): 19 s (288 k-points) and 48 s (576 k-points) on 16 vCPUs (Intel Xeon).", "r²SCAN single point (14 atoms, 288 k-points): 40 s on 16 vCPUs (Intel Xeon).", "Together these used 29 vCPU-minutes."]}}